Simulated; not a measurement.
{"material": "Pnma Cr₃C(001) on Pbcn W₂C(111)", "family": "joints between two conductors", "design": {"substrate": "W2C", "film": "Cr3C", "fit": 1}, "method": "One abrupt interface between two stoichiometric slabs in vacuum, at 0 K, with the film strained to the substrate. Indices are on the axes of each space group's standard setting. Each crystal was relaxed beforehand in r²SCAN+rVV10 in VASP. The learned potential PET-MAD ranked its faces and endings, and with D3 chose the arrangement, and but for magnetic metals and some other magnets set the film's thinning and inner displacements and each slab's far face, which DFT holds as they are. r²SCAN+rVV10 in our DFT code (PAW, 480 eV, dipole correction) relaxed up to 6 Å on each side of the interface, and the same atoms of each slab alone, for up to three pairs of endings. The values are those of the pair with the highest work of separation less the cost of its two cuts, which is the potential's less what the bare slabs gain in DFT.", "check_against_measurements": {"summary": "The works were compared with published values for 30 pairs. The 6 pairs of solid elements, whose values rest on estimated surface energies, were 0.27 J/m² off (root mean square), but the 24 of a metal on a carbide, nitride or boride, mostly measured as liquid drops and then raised by 28% (the median by which the solid metals' calculated surface energies exceed their liquids' measured surface tensions), were 1.3 J/m² too high on average, and their differences hardly beat predicting none (1.15 against 1.26 J/m²). The work functions of 41 faces, nearly all of elements, were 0.31 eV off, and 0.11 eV too low on average. Works between other compounds, and the distance, are unchecked. About a fifth of the library was added after this comparison: most of its magnets, ordered alloys and semimetals, every crystal of over 24 atoms, and those with Pr, Nd or a noble gas.", "properties": {"work of separation": {"bar": "missed, with an error in a change of 1.18 J/m², against a bar of 0.45 and 1.44 for predicting no change", "least_change_taken_as_resolved": "1.45 J/m²"}, "contact potential": {"bar": "missed, with an error in a change of 0.41 eV, against a bar of 0.30 and 0.82 for predicting no change", "least_change_taken_as_resolved": "0.45 eV"}}}, "warnings": ["Nothing tests whether the two crystals would react, or whether this interface could be grown. Other faces, endings or oxygen contents can give very different values."], "substrate": {"formula": "W2C", "space_group": "Pbcn", "lattice_lengths_A": [4.705, 6.063, 5.194], "face": "(111)", "cells_in_the_ending": 1, "outer_planes_before_relaxing": "W₂, W₂ at 0.9 Å, WC₂ at 1.3 Å, WC₂ at 1.9 Å", "bare_work_function_eV": 4.44}, "film": {"formula": "Cr3C", "space_group": "Pnma", "lattice_lengths_A": [5.187, 6.558, 4.47], "face": "(001)", "cells_in_the_ending": 1, "outer_planes_before_relaxing": "Cr₃, Cr₃ at 0.8 Å, C at 1.2 Å, C at 1.9 Å", "note": "The lattice lengths are the unstrained crystal's, and the bare levels the strained film's.", "bare_work_function_eV": 4.51}, "fit": "3 cells of Cr₃C(001) on 2 of W₂C(111), with [110] along [01-1], in 98.0 Å² and 240 atoms; the film is strained by +0.6% and −4.5% in the plane and +3.1% along its normal", "values": {"work_of_separation_J_per_m2": 5.5, "shortest_distance_across_A": 1.97, "contact_potential_eV": 0.08}, "standard_errors": {}, "definitions": {"work_of_separation_J_per_m2": "The energy to part the interface into two relaxed slabs, with the film still strained.", "shortest_distance_across_A": "The shortest distance between an atom of the substrate and one of the film.", "contact_potential_eV": "The film's work function less the substrate's, on the bare faces that join."}, "search": ["the learned potential PET-MAD, with D3's dispersion, relaxed 126 placings of 9 pairs of endings, and has a work of separation of 5.78 J/m² for this one", "W₂C ends, before relaxing and in one cell of its face, in W₂, W₂ at 0.9 Å, WC₂ at 1.3 Å, WC₂ at 1.9 Å", "Cr₃C ends, before relaxing and in one cell of its face, in Cr₃, Cr₃ at 0.8 Å, C at 1.2 Å, C at 1.9 Å"], "other_endings": ["in the same DFT with W₂C ending in W, W₂ at 0.7 Å, WC₂ at 1.1 Å, WC₂ at 1.7 Å, which ranks 0.36 J/m² behind: contact potential +0.24 eV and work of separation 5.13 J/m² (its joined cell's furthest atom, of Cr, moved 1.18 Å)", "in the same DFT with Cr₃C ending in C, Cr₃ at 0.4 Å, Cr₃ at 1.2 Å, C at 1.6 Å, which ranks 0.56 J/m² behind: contact potential +0.21 eV and work of separation 4.69 J/m² (its joined cell's furthest atom, of W, moved 1.87 Å; less sure, for a rearranged joined cell)"], "bonding": "shortest distance across 1.97 Å (Cr–C, the film's atom first); contacts within 1.17 times their covalent radii and 0.7 Å of both atoms' shortest: Cr–C 5.1 per nm² at 1.97–2.41 Å, C–W 2.0 per nm² at 2.25–2.36 Å, Cr–W 35.7 per nm² at 2.36–3.08 Å", "structure": {"cell_A": [[3.85, 6.994, 0.0], [-10.167, 6.994, 0.0], [0.0, 0.0, 38.4]], "symbols": "W W C C W W C C W W W W W W C C W W C C W W W W W W C C W W C C W W W W W W C C W W C C W W W W W W C C W W C C W W W W W W C C W W C C W W W W W W C C W W C C W W W W W W C C W W C C W W W W C C Cr Cr Cr Cr Cr Cr C C Cr Cr Cr Cr Cr Cr C C Cr Cr Cr Cr Cr Cr C C Cr Cr Cr Cr Cr Cr C C Cr Cr Cr Cr Cr Cr C C Cr Cr Cr Cr Cr Cr C C Cr Cr Cr Cr Cr Cr C C Cr Cr Cr Cr Cr Cr C C Cr Cr Cr Cr Cr Cr C C Cr Cr Cr Cr Cr Cr C C Cr Cr Cr Cr Cr Cr C C Cr Cr Cr Cr Cr Cr C C Cr Cr Cr Cr Cr Cr C C Cr Cr Cr Cr Cr Cr C C Cr Cr Cr Cr Cr Cr C C Cr Cr Cr Cr Cr Cr C C Cr Cr Cr Cr Cr Cr C C Cr Cr Cr Cr Cr Cr", "substrate_atoms": 96, "positions_from_the_learned_potential_A": [[-8.42, 10.13, 6.59], [-6.15, 8.17, 6.79], [0.43, 4.69, 6.66], [-8.22, 8.04, 6.52], [-0.05, 0.94, 7.17], [-0.97, 6.05, 7.32], [-4.68, 9.45, 7.34], [-6.22, 12.85, 7.32], [1.88, 5.85, 7.68], [-6.14, 10.85, 7.91], [-0.13, 3.54, 8.42], [-8.01, 8.66, 8.73], [-5.12, 8.38, 9.29], [-6.08, 13.44, 9.52], [-6.57, 9.84, 9.73], [2.0, 6.29, 9.72], [-0.09, 6.16, 9.93], [2.17, 4.26, 10.29], [-8.51, 7.63, 10.52], [0.09, 4.14, 10.48], [-5.16, 11.02, 10.72], [0.2, 2.1, 10.97], [-7.05, 8.77, 11.51], [2.12, 6.92, 11.75], [-1.95, 6.59, 12.29], [0.24, 4.68, 12.55], [-0.31, 1.04, 12.78], [-1.83, 4.54, 12.79], [-7.12, 11.44, 12.97], [-4.84, 9.51, 13.24], [1.64, 5.87, 13.59], [-6.96, 9.4, 13.47], [1.11, 2.25, 13.72], [-6.82, 7.33, 13.92], [-3.85, 7.02, 14.51], [-1.74, 5.15, 14.84], [1.16, 4.83, 15.41], [-6.74, 9.89, 15.45], [-0.28, 6.34, 15.8], [1.22, 2.77, 15.71], [-0.85, 2.61, 16.31], [-8.73, 7.66, 16.09], [-5.3, 11.04, 16.52], [-3.74, 7.76, 16.57], [-5.82, 7.57, 16.65], [-6.79, 12.38, 16.92], [-0.89, 5.51, 17.62], [-8.35, 9.82, 17.66], [-1.41, 10.13, 6.59], [0.85, 8.17, 6.79], [-6.58, 4.69, 6.66], [-1.21, 8.04, 6.52], [-3.21, 7.93, 7.17], [-7.98, 6.05, 7.32], [-1.52, 2.45, 7.34], [-3.06, 5.86, 7.32], [-5.13, 5.85, 7.68], [-2.98, 3.86, 7.91], [-3.29, 10.54, 8.42], [-1.0, 8.66, 8.73], [-1.97, 1.38, 9.29], [-2.92, 6.45, 9.52], [-3.41, 2.84, 9.73], [-5.01, 6.29, 9.72], [-7.1, 6.16, 9.93], [-4.83, 4.26, 10.29], [-1.5, 7.63, 10.52], [-3.07, 11.13, 10.48], [-2.0, 4.03, 10.72], [-2.96, 9.09, 10.97], [-0.04, 8.77, 11.51], [-4.89, 6.92, 11.75], [-9.01, 6.61, 12.28], [-6.76, 4.69, 12.51], [-3.41, 8.04, 12.73], [-5.02, 11.55, 12.73], [-3.92, 4.42, 12.96], [-1.7, 2.52, 13.33], [-5.33, 5.9, 13.5], [0.09, 9.41, 13.58], [-1.98, 9.25, 13.68], [0.21, 7.35, 14.04], [3.05, 7.04, 14.62], [-4.85, 12.12, 14.72], [-5.79, 4.9, 15.26], [-3.57, 2.98, 15.67], [-7.24, 6.28, 15.76], [-1.83, 9.86, 15.67], [-3.92, 9.68, 15.89], [-1.68, 7.85, 16.23], [-2.27, 4.2, 16.71], [-0.55, 0.55, 16.91], [1.16, 7.47, 16.91], [-3.72, 5.75, 17.01], [-3.89, 12.24, 17.59], [-1.83, 10.47, 17.68], [0.9, 2.75, 31.88], [-6.82, 12.14, 31.06], [-8.58, 8.25, 31.01], [-5.04, 11.4, 31.1], [-7.52, 10.39, 31.08], [-6.08, 13.67, 30.2], [1.71, 5.73, 30.23], [0.51, 3.65, 30.25], [-5.78, 9.93, 29.89], [-0.17, 5.25, 29.18], [-6.52, 11.55, 28.88], [0.12, 1.6, 28.8], [-7.76, 9.52, 28.83], [-0.92, 3.91, 27.93], [1.37, 4.83, 27.94], [2.59, 6.91, 27.98], [0.88, 2.94, 27.5], [-6.87, 12.29, 26.99], [-8.61, 8.33, 26.48], [-5.08, 11.33, 26.49], [-7.34, 10.38, 26.51], [-6.13, 13.66, 25.67], [1.77, 5.71, 25.65], [0.5, 3.67, 25.67], [-5.82, 9.95, 25.21], [-0.16, 5.27, 24.64], [-6.49, 11.55, 24.18], [0.15, 1.56, 24.18], [-7.76, 9.51, 24.2], [-0.95, 3.95, 23.34], [1.38, 4.85, 23.36], [2.61, 6.89, 23.37], [0.84, 2.98, 22.95], [-6.79, 12.34, 22.38], [-8.54, 8.38, 22.05], [-5.02, 11.28, 21.88], [-7.19, 10.45, 21.97], [-6.06, 13.67, 21.08], [1.88, 5.63, 21.02], [0.53, 3.78, 21.15], [-5.74, 10.0, 20.43], [-0.36, 5.18, 19.9], [-6.17, 11.8, 19.52], [0.14, 1.66, 19.9], [-7.73, 9.8, 19.93], [-0.44, 3.43, 18.86], [1.39, 5.0, 18.68], [2.68, 6.91, 18.88], [-7.16, 5.08, 31.88], [-4.72, 7.48, 31.06], [-2.62, 10.58, 31.01], [-2.93, 6.74, 31.1], [-5.41, 5.73, 31.08], [-3.97, 9.0, 30.2], [-6.35, 8.06, 30.23], [-7.55, 5.98, 30.25], [-3.67, 5.27, 29.89], [-8.23, 7.58, 29.18], [-4.41, 6.89, 28.88], [-4.09, 10.92, 28.8], [-5.65, 4.85, 28.83], [-8.98, 6.24, 27.93], [-6.69, 7.17, 27.94], [-5.47, 9.24, 27.98], [-7.18, 5.27, 27.5], [-4.76, 7.62, 26.99], [-2.66, 10.67, 26.48], [-2.97, 6.66, 26.49], [-5.24, 5.71, 26.51], [-4.03, 9.0, 25.67], [-6.29, 8.04, 25.65], [-7.56, 6.0, 25.67], [-3.72, 5.29, 25.21], [-8.23, 7.6, 24.64], [-4.38, 6.89, 24.18], [-4.06, 10.89, 24.18], [-5.65, 4.85, 24.2], [-8.92, 6.23, 23.33], [-6.68, 7.13, 23.3], [-5.43, 9.21, 23.38], [-7.15, 5.24, 22.78], [-4.77, 7.61, 22.36], [-2.6, 10.64, 21.75], [-3.05, 6.56, 21.87], [-5.24, 5.71, 21.85], [-4.03, 8.94, 21.0], [-6.28, 8.16, 21.09], [-7.6, 5.96, 20.78], [-3.72, 5.23, 20.37], [-8.19, 7.8, 20.22], [-4.55, 6.94, 19.49], [-3.96, 10.69, 19.56], [-5.63, 4.96, 19.57], [-9.08, 7.1, 18.56], [-6.76, 7.46, 18.85], [-5.68, 9.94, 18.15], [-1.21, 7.41, 31.88], [-2.61, 2.82, 31.06], [-0.52, 5.92, 31.01], [-0.83, 2.07, 31.1], [0.54, 8.06, 31.08], [-1.87, 4.34, 30.2], [-4.25, 3.4, 30.23], [-1.6, 8.31, 30.25], [2.28, 7.6, 29.89], [-2.28, 9.92, 29.18], [-2.31, 2.22, 28.88], [-1.98, 6.26, 28.8], [0.3, 7.18, 28.83], [-3.02, 8.58, 27.93], [-0.74, 9.5, 27.94], [-3.37, 4.57, 27.98], [-1.23, 7.6, 27.5], [-2.66, 2.96, 26.99], [-0.55, 6.0, 26.48], [-0.87, 2.0, 26.49], [0.72, 8.04, 26.51], [-1.92, 4.34, 25.67], [-4.19, 3.38, 25.65], [-1.61, 8.33, 25.67], [2.24, 7.62, 25.21], [-2.27, 9.93, 24.64], [-2.28, 2.22, 24.18], [-1.96, 6.23, 24.18], [0.3, 7.18, 24.2], [-3.0, 8.57, 23.3], [-0.76, 9.48, 23.28], [-3.37, 4.54, 23.35], [-1.24, 7.56, 22.84], [-2.71, 2.97, 22.31], [-0.56, 5.97, 21.81], [-0.92, 2.01, 21.97], [0.7, 8.03, 21.91], [-1.97, 4.29, 20.97], [-4.2, 3.31, 20.89], [-1.62, 8.26, 20.96], [2.26, 7.62, 20.67], [-2.17, 9.8, 19.8], [-2.29, 2.12, 19.47], [-2.14, 6.31, 19.58], [0.38, 7.03, 19.68], [-3.29, 8.42, 18.47], [-0.71, 8.56, 18.63], [-3.12, 3.96, 18.6]], "relaxed_positions_A": [[-8.42, 10.13, 6.59], [-6.15, 8.17, 6.79], [0.43, 4.69, 6.66], [-8.22, 8.04, 6.52], [-0.05, 0.94, 7.17], [-0.97, 6.05, 7.32], [-4.68, 9.45, 7.34], [-6.22, 12.85, 7.32], [1.88, 5.85, 7.68], [-6.14, 10.85, 7.91], [-0.13, 3.54, 8.42], [-8.01, 8.66, 8.73], [-5.12, 8.38, 9.29], [-6.08, 13.44, 9.52], [-6.57, 9.84, 9.73], [2.0, 6.29, 9.72], [-0.09, 6.16, 9.93], [2.17, 4.26, 10.29], [-8.51, 7.63, 10.52], [0.09, 4.14, 10.48], [-5.16, 11.02, 10.72], [0.2, 2.1, 10.97], [-7.05, 8.77, 11.51], [2.12, 6.92, 11.75], [-1.97, 6.61, 12.29], [0.23, 4.71, 12.54], [-0.31, 1.05, 12.78], [-1.85, 4.55, 12.78], [-7.12, 11.46, 12.98], [-4.85, 9.53, 13.27], [1.63, 5.89, 13.58], [-6.96, 9.41, 13.47], [1.12, 2.29, 13.69], [-6.83, 7.33, 13.95], [-3.87, 7.04, 14.52], [-1.75, 5.17, 14.84], [1.15, 4.86, 15.39], [-6.76, 9.92, 15.47], [-0.28, 6.35, 15.82], [1.22, 2.79, 15.68], [-0.88, 2.64, 16.28], [-8.76, 7.7, 16.08], [-5.31, 11.07, 16.56], [-3.76, 7.77, 16.58], [-5.84, 7.62, 16.67], [-6.8, 12.41, 16.93], [-0.91, 5.51, 17.64], [-8.41, 9.86, 17.65], [-1.41, 10.13, 6.59], [0.85, 8.17, 6.79], [-6.58, 4.69, 6.66], [-1.21, 8.04, 6.52], [-3.21, 7.93, 7.17], [-7.98, 6.05, 7.32], [-1.52, 2.45, 7.34], [-3.06, 5.86, 7.32], [-5.13, 5.85, 7.68], [-2.98, 3.86, 7.91], [-3.29, 10.54, 8.42], [-1.0, 8.66, 8.73], [-1.97, 1.38, 9.29], [-2.92, 6.45, 9.52], [-3.41, 2.84, 9.73], [-5.01, 6.29, 9.72], [-7.1, 6.16, 9.93], [-4.83, 4.26, 10.29], [-1.5, 7.63, 10.52], [-3.07, 11.13, 10.48], [-2.0, 4.03, 10.72], [-2.96, 9.09, 10.97], [-0.04, 8.77, 11.51], [-4.89, 6.92, 11.75], [-9.01, 6.62, 12.29], [-6.79, 4.7, 12.51], [-3.43, 8.05, 12.73], [-5.02, 11.56, 12.73], [-3.93, 4.43, 12.94], [-1.71, 2.54, 13.34], [-5.34, 5.91, 13.5], [0.08, 9.42, 13.57], [-1.99, 9.27, 13.69], [0.19, 7.36, 14.06], [3.04, 7.05, 14.64], [-4.86, 12.14, 14.75], [-5.8, 4.92, 15.26], [-3.6, 2.99, 15.63], [-7.24, 6.31, 15.78], [-1.86, 9.86, 15.68], [-3.94, 9.69, 15.89], [-1.71, 7.86, 16.24], [-2.29, 4.22, 16.7], [-0.57, 0.58, 16.9], [1.14, 7.52, 16.93], [-3.77, 5.74, 17.02], [-3.88, 12.28, 17.6], [-1.83, 10.5, 17.68], [0.89, 2.75, 31.89], [-6.83, 12.14, 31.07], [-8.59, 8.25, 31.02], [-5.05, 11.4, 31.11], [-7.53, 10.4, 31.08], [-6.09, 13.67, 30.21], [1.7, 5.73, 30.23], [0.49, 3.65, 30.26], [-5.79, 9.93, 29.9], [-0.18, 5.25, 29.19], [-6.53, 11.55, 28.88], [0.11, 1.6, 28.81], [-7.77, 9.52, 28.84], [-0.93, 3.91, 27.94], [1.36, 4.84, 27.94], [2.57, 6.91, 27.99], [0.87, 2.94, 27.51], [-6.88, 12.29, 27.0], [-8.62, 8.33, 26.49], [-5.09, 11.33, 26.5], [-7.36, 10.38, 26.52], [-6.15, 13.66, 25.68], [1.76, 5.71, 25.66], [0.48, 3.67, 25.68], [-5.84, 9.95, 25.22], [-0.18, 5.27, 24.65], [-6.5, 11.55, 24.19], [0.14, 1.56, 24.19], [-7.77, 9.51, 24.21], [-0.96, 3.95, 23.35], [1.38, 4.84, 23.41], [2.57, 6.93, 23.35], [0.83, 2.97, 22.96], [-6.82, 12.34, 22.4], [-8.53, 8.34, 22.08], [-5.05, 11.28, 21.89], [-7.23, 10.44, 21.99], [-6.1, 13.67, 21.12], [1.82, 5.66, 21.05], [0.53, 3.76, 21.16], [-5.77, 10.02, 20.44], [-0.34, 5.19, 19.9], [-6.2, 11.84, 19.55], [0.12, 1.67, 19.94], [-7.75, 9.78, 19.92], [-0.45, 3.43, 18.89], [1.39, 5.02, 18.71], [2.71, 6.95, 18.91], [-7.17, 5.08, 31.89], [-4.73, 7.48, 31.07], [-2.64, 10.58, 31.02], [-2.95, 6.74, 31.11], [-5.42, 5.73, 31.08], [-3.99, 9.0, 30.21], [-6.36, 8.06, 30.23], [-7.57, 5.98, 30.26], [-3.69, 5.27, 29.9], [-8.24, 7.59, 29.19], [-4.43, 6.89, 28.88], [-4.1, 10.92, 28.81], [-5.67, 4.85, 28.84], [-8.99, 6.24, 27.94], [-6.7, 7.17, 27.94], [-5.49, 9.24, 27.99], [-7.19, 5.27, 27.51], [-4.78, 7.62, 27.0], [-2.67, 10.67, 26.49], [-2.99, 6.67, 26.5], [-5.25, 5.71, 26.52], [-4.04, 9.0, 25.68], [-6.3, 8.04, 25.66], [-7.58, 6.0, 25.68], [-3.73, 5.29, 25.22], [-8.24, 7.6, 24.65], [-4.4, 6.89, 24.19], [-4.08, 10.89, 24.19], [-5.66, 4.85, 24.21], [-8.94, 6.21, 23.36], [-6.68, 7.12, 23.34], [-5.45, 9.23, 23.39], [-7.17, 5.23, 22.8], [-4.76, 7.61, 22.38], [-2.6, 10.63, 21.74], [-3.03, 6.6, 21.89], [-5.26, 5.71, 21.88], [-4.05, 8.94, 21.03], [-6.28, 8.16, 21.15], [-7.61, 5.93, 20.8], [-3.71, 5.24, 20.43], [-8.19, 7.78, 20.24], [-4.51, 6.93, 19.55], [-3.99, 10.71, 19.57], [-5.63, 5.0, 19.57], [-9.06, 7.13, 18.57], [-6.7, 7.46, 18.88], [-5.68, 9.98, 18.16], [-1.22, 7.41, 31.89], [-2.62, 2.82, 31.07], [-0.53, 5.92, 31.02], [-0.84, 2.07, 31.11], [0.53, 8.06, 31.08], [-1.88, 4.34, 30.21], [-4.26, 3.4, 30.23], [-1.61, 8.31, 30.26], [2.27, 7.6, 29.9], [-2.29, 9.92, 29.19], [-2.32, 2.22, 28.88], [-1.99, 6.26, 28.81], [0.29, 7.19, 28.84], [-3.04, 8.58, 27.94], [-0.75, 9.5, 27.94], [-3.38, 4.57, 27.99], [-1.24, 7.6, 27.51], [-2.67, 2.96, 27.0], [-0.56, 6.0, 26.49], [-0.88, 2.0, 26.5], [0.7, 8.05, 26.52], [-1.93, 4.34, 25.68], [-4.2, 3.38, 25.66], [-1.62, 8.33, 25.68], [2.22, 7.62, 25.22], [-2.28, 9.93, 24.65], [-2.29, 2.22, 24.19], [-1.97, 6.23, 24.19], [0.29, 7.18, 24.21], [-3.01, 8.57, 23.32], [-0.76, 9.48, 23.31], [-3.4, 4.57, 23.35], [-1.26, 7.56, 22.86], [-2.71, 2.99, 22.32], [-0.56, 5.96, 21.84], [-0.91, 2.02, 21.99], [0.65, 8.06, 21.92], [-1.97, 4.3, 20.98], [-4.22, 3.33, 20.91], [-1.62, 8.24, 20.95], [2.23, 7.63, 20.72], [-2.22, 9.79, 19.79], [-2.33, 2.13, 19.51], [-2.13, 6.3, 19.58], [0.4, 7.03, 19.69], [-3.37, 8.46, 18.45], [-0.76, 8.58, 18.67], [-3.12, 3.94, 18.58]], "largest_force_eV_per_A": 0.057}, "run_times": ["structure search with the learned potential PET-MAD and D3 (240 atoms): 1,072 s on 16 vCPUs (AMD EPYC).", "r²SCAN+rVV10 relaxation of a slab in our DFT code, 8 runs (96 to 240 atoms): 104 to 3,661 s each on 16 vCPUs (AMD EPYC, Intel Xeon).", "r²SCAN+rVV10 single point of a slab in our DFT code, 3 runs (240 atoms): 423 to 534 s each on 60 vCPUs (AMD EPYC).", "r²SCAN+rVV10 single point of a slab in our DFT code, 4 runs (96 to 144 atoms): 88 to 357 s each on 16 vCPUs (AMD EPYC, Intel Xeon)."]}